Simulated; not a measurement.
{"molecule": "GaH2I", "what": "The cross section and rate for the ionisation of dihydridoiodogallium by electrons, with its polarisability, in the gas", "formula": "H2GaI", "about": "Each species is calculated as one molecule in vacuum, in its lowest form found. Molecules are chosen to fill series, and some have never been made.", "series": ["The ions of MH2I, in the gas", "The ions of GaIX2, in the gas", "The ions of GaH2X, in the gas", "The ions of GaHₙI, in the gas", "The ions of GaH₃₋ₙIₙ, in the gas"], "method": {"structure": "The lowest form found of the neutral, a singlet, from starts that the learned potential OrbMol-v2 proposed. It was relaxed in ωB97X-D3(BJ), in PySCF.", "cross_section": "The binary-encounter-Bethe (BEB) model of Kim and Rudd (Phys. Rev. A 50, 3954), a formula with no fitted constant, on the binding and kinetic energies of Hartree–Fock orbitals from PySCF 2.15.1. Those are in def2-TZVP. The level with the largest share (93%) of the orbital that ωB97X-D3(BJ)'s ion lacks is moved to ωB97M-V's vertical ionisation energy, as is any that lies above that, and the others keep Hartree–Fock's energies, which are often too deep. The rates depend strongly on those levels, so they're rougher than the peak. It's the total over all the ions that a collision gives, but leaves out excitation followed by autoionisation. Orbitals of like energies are listed together. Atoms beyond Ne have that basis uncontracted, and SBKJC core potentials, after Huo and Kim (Chem. Phys. Lett. 319, 576). Ionisation from those cores is left out.", "on_G₀W₀'s_levels": "The same sum, on ωB97X-D3(BJ)'s orbitals in that basis, with their binding energies from PySCF's G₀W₀ (density-fitted, by analytic continuation), and with no level moved. Each estimates a band of the photoelectron spectrum, without spin–orbit coupling, though beyond about 20 eV a real band often breaks up into satellites. Levels that DFT puts deeper than 40 eV only keep DFT's energies, and are marked so. A level's make-up is Löwdin's, in the free atoms' orbitals.", "dipole_and_polarisability": "ωB97M-V without its VV10 term, in PySCF, with all electrons in x2c-TZVPPall and diffuse functions. The polarisability is the electronic part alone, from the dipole in small static fields."}, "checks_against_measurements": ["On 13 measured peak cross sections of main-group molecules (etchants, CO2 and halides of Si, Ga, Ge and Sn), BEB on Hartree–Fock's levels is off by a mean of 1.54 Å² (20.6%), and it misses the limits that were set beforehand (20% in values, 50% in their differences, and 85% of those with the right sign). Its mean signed error is -9.8%, and its largest is 3.71 Å². Its differences between related molecules are 38% off, and 10 of the 11 that are clearly not zero have the right sign. On those 13, BEB on G₀W₀'s levels is off by 22.7%, and misses the limits too. On 7 more (alcohols, oxides of nitrogen and C2H2), which are too few to judge, the two are off by 12.5% and 20.6%, or 16.1% and 19.5% with a rough value for SiMe4.", "The rates, and the cross sections away from the peak, aren't checked.", "On 240 measured photoelectron bands up to 20 eV, of 50 small closed-shell molecules with no metal (matched in order), G₀W₀ is off by a mean of 0.24 eV (1.6%) and at most 1.0 eV, which passes the limit of 3% that was set beforehand. On 58 measured first bands of closed shells, many with heavy atoms, G₀W₀ is off by a mean of 0.15 eV (1.3%) and at most 0.5 eV, which passes the limit of 3% that was set beforehand. Radicals' aren't checked.", "On 16 measured polarisabilities (of hydrides, halides, three metallocenes and OsO4), ωB97M-V is off by a mean of 0.31 Å³ (3.6%), which passes the limit of 6% that was set beforehand, as do its trends. It had no case like this one, so this counts as unchecked."], "vertical_ionisation_energy_eV": {"ωB97M-V": 9.54, "PBE0-D3(BJ)": 9.5, "r²SCAN-D4": 9.45, "B2GP-PLYP-D3(BJ)": 9.56, "CCSD(T)": 9.6}, "Hartree–Fock_orbitals_[binding_eV,kinetic_eV,electrons]": [[10.0, 15.3, 2, "moved to the ionisation energy"], [10.3, 13.0, 2], [11.4, 18.5, 2], [12.6, 18.9, 2], [16.5, 17.6, 2], [24.1, 13.0, 2], [32.9, 351.0, 10], [124.1, 166.8, 6], [180.1, 88.6, 2]], "BEB_cross_section_Å²": {"10 eV": 0.0983, "12 eV": 0.937, "15 eV": 2.64, "20 eV": 4.98, "30 eV": 7.57, "50 eV": 9.09, "70 eV": 9.05, "100 eV": 8.39, "200 eV": 6.33, "500 eV": 3.7, "1000 eV": 2.28}, "its_peak": {"eV": 58, "Å²": 9.16}, "BEB_rate_coefficient_for_Maxwellian_electrons_m³_per_s": {"kT = 2 eV": {"value": 4.5e-16, "with_the_methods'_highest_and_lowest_ionisation_energies": [4.4e-16, 4.6e-16]}, "kT = 3 eV": {"value": 3.3e-15, "with_the_methods'_highest_and_lowest_ionisation_energies": [3.2e-15, 3.3e-15]}, "kT = 5 eV": {"value": 1.8e-14, "with_the_methods'_highest_and_lowest_ionisation_energies": [1.8e-14, 1.9e-14]}, "kT = 10 eV": {"value": 8.1e-14, "with_the_methods'_highest_and_lowest_ionisation_energies": [8e-14, 8.1e-14]}}, "on_G₀W₀'s_levels": {"G₀W₀_levels_[binding_eV,kinetic_eV,electrons,make-up]": [[9.7, 16.8, 2, "89% I 5p"], [10.1, 13.6, 2, "92% I 5p"], [11.1, 20.1, 2, "64% I 5p"], [12.1, 19.9, 2, "52% H 1s, 35% Ga 4p"], [15.6, 19.5, 2, "47% Ga 4s, 34% H 1s"], [20.9, 18.8, 2, "82% I 5s"], [27.1, 351.4, 10, "99% Ga 3d"], [106.2, 165.7, 6, "100% Ga 3p", "DFT's"], [157.0, 87.9, 2, "99% Ga 3s", "DFT's"]], "BEB_cross_section_Å²": {"10 eV": 0.0488, "12 eV": 0.95, "15 eV": 2.72, "20 eV": 5.12, "30 eV": 7.87, "50 eV": 9.5, "70 eV": 9.48, "100 eV": 8.82, "200 eV": 6.72, "500 eV": 3.97, "1000 eV": 2.46}, "its_peak": {"eV": 58, "Å²": 9.58}, "BEB_rate_coefficient_for_Maxwellian_electrons_m³_per_s": {"kT = 2 eV": 4.6e-16, "kT = 3 eV": 3.4e-15, "kT = 5 eV": 1.9e-14, "kT = 10 eV": 8.4e-14}, "agreement": "Its first level, at 9.75 eV, is within 1% of ωB97M-V's vertical ionisation energy without its spin–orbit shift. Its peak is 5% above that on Hartree–Fock's levels, and its rate at kT = 3 eV is 2% above theirs."}, "in_ωB97M-V": {"dipole_moment_D": 1.6, "mean_polarisability_Å³": 9.84}, "atoms_in_ωB97X-D3(BJ)_Å": "Ga 0.000 0.000 0.000; H -0.285 -0.210 -1.513; H 1.035 0.965 0.641; I -1.343 -1.352 1.566", "run_times": ["ωB97X-D3(BJ) relaxations of a neutral species, with its vibrations, and its single points in four functionals and with spin–orbit coupling, and its ions at that structure, its Hartree–Fock orbitals and its dipole in small fields, in PySCF (4 atoms): 183 s on 4 vCPUs (AMD EPYC).", "ωB97X-D3(BJ) single points of a neutral and its cation, with the neutral's Hartree–Fock orbitals and G0W0 levels, in PySCF (4 atoms): 31 s on 4 vCPUs (AMD EPYC)."]}